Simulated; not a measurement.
{"series": "CH3C* → CH3* + C*, on the clean faces of conductors", "what_changes": "the face", "about": "These values are gathered from the members' own records, and the series may have further members that aren't given here. A pair of members is compared in the methods that have both. The methods disagree on it if two put it in opposite orders, each by more than any stated margin, and it's otherwise too close to tell if one is within that margin. Signs are counted likewise. A percentage is null where the mean size is within the margin. Agreement between methods doesn't show that they're right.", "quantities": [{"quantity": "the reaction's energy, in eV", "methods_and_checks": ["Plane-wave PAW DFT. rev-vdW-DF2 made the structures and vibrations, from starts that learned potentials proposed, and r²SCAN+rVV10, optB88-vdW and RPBE are single points on those structures. optB88-vdW is close kin to rev-vdW-DF2, so their agreement shows little, and RPBE has no dispersion, so it binds large fragments too weakly. A star marks what is adsorbed. Each fragment is alone in its cell on a clean face, where a film that grows is crowded and rough. Energies are electronic, with no zero-point energy unless they say so. Against 9 binding energies of H, O and small molecules on Ru, Rh and Ir, derived from measurements, the mean absolute error was 0.33 eV (29% of the mean size) in rev-vdW-DF2, 0.49 (43%) in r²SCAN+rVV10, 0.33 (29%) in optB88-vdW and 0.29 (25%) in RPBE. In rev-vdW-DF2, all of them were too strong. RPBE's error is mostly that of NH₃ and two alkanes, which it binds too weakly or not at all. In rev-vdW-DF2, 7 differences between them of over 0.2 eV (0.61 on average) were 25% off, and 100% had the right sign. So rev-vdW-DF2 missed our pass mark (0.2 eV and 25%, with differences under 50% off and 85% right in sign). Trends between faces are barely tested. No measured case had a halogen, a precursor or a large ligand, or was on Mo or a compound."], "members": [{"member": "Al₃Sc(111)", "note": "C* has an atom of C sunk below the slab's outer ones, and lies 0.60 eV in rev-vdW-DF2 under its lowest pose without that. Sites under a face weren't sought, so another face's or fragment's may have been missed.", "rev-vdW-DF2": -0.37, "r²SCAN+rVV10": -0.43, "optB88-vdW": -0.4, "RPBE": -0.14}, {"member": "Al₃Ta(110)", "rev-vdW-DF2": 0.87, "r²SCAN+rVV10": 0.91, "optB88-vdW": 0.8, "RPBE": 0.8}, {"member": "Al₃Ti(110)", "rev-vdW-DF2": 0.75, "r²SCAN+rVV10": 0.74, "optB88-vdW": 0.69, "RPBE": 0.69}, {"member": "C49-TiSi₂(021)", "rev-vdW-DF2": -0.4, "r²SCAN+rVV10": -0.49, "optB88-vdW": -0.43, "RPBE": -0.23}, {"member": "C54-TiSi₂(111)", "note": "C* moves an atom of the slab by 1.31 Å, so it doesn't simply lie on the face as that was cut.", "rev-vdW-DF2": -0.07, "r²SCAN+rVV10": -0.09, "optB88-vdW": -0.1, "RPBE": -0.04}, {"member": "C54-TiSi₂(131)", "note": "C* moves an atom of the slab by 0.88 Å, so it doesn't simply lie on the face as that was cut.", "rev-vdW-DF2": 0.58, "r²SCAN+rVV10": 0.48, "optB88-vdW": 0.46, "RPBE": 0.65}, {"member": "Co(0001)", "rev-vdW-DF2": 0.72, "r²SCAN+rVV10": 0.8, "optB88-vdW": 0.8, "RPBE": 1.07}, {"member": "CoAl(110)", "rev-vdW-DF2": 0.46, "r²SCAN+rVV10": 0.26, "optB88-vdW": 0.52, "RPBE": 0.81}, {"member": "CoSi(100)", "note": "C* moves an atom of the slab by 0.83 Å, so it doesn't simply lie on the face as that was cut.", "rev-vdW-DF2": 0.92, "r²SCAN+rVV10": 0.97, "optB88-vdW": 0.9, "RPBE": 1.08}, {"member": "CoSi₂(110)", "rev-vdW-DF2": 0.78, "r²SCAN+rVV10": 0.72, "optB88-vdW": 0.72, "RPBE": 0.82}, {"member": "CoSi₂(111)", "note": "C* moves an atom of the slab by 1.04 Å, so it doesn't simply lie on the face as that was cut.", "rev-vdW-DF2": 0.55, "r²SCAN+rVV10": 0.49, "optB88-vdW": 0.52, "RPBE": 0.73}, {"member": "CsCl-type RuSi(110)", "rev-vdW-DF2": 0.9, "r²SCAN+rVV10": 0.83, "optB88-vdW": 0.89, "RPBE": 1.08}, {"member": "Cu(111)", "rev-vdW-DF2": 1.87, "r²SCAN+rVV10": 1.64, "optB88-vdW": 1.92, "RPBE": 2.1}, {"member": "D0₂₃-ZrAl₃(110)", "rev-vdW-DF2": 0.3, "r²SCAN+rVV10": 0.35, "optB88-vdW": 0.22, "RPBE": 0.32}, {"member": "HfN(100)", "rev-vdW-DF2": -0.13, "r²SCAN+rVV10": -0.41, "optB88-vdW": -0.27, "RPBE": -0.34}, {"member": "HfSi(210)", "note": "C* moves an atom of the slab by 0.99 Å, so it doesn't simply lie on the face as that was cut.", "rev-vdW-DF2": 0.94, "r²SCAN+rVV10": 1.05, "optB88-vdW": 0.91, "RPBE": 1.19}, {"member": "Ir(100)", "rev-vdW-DF2": 0.39, "r²SCAN+rVV10": 0.27, "optB88-vdW": 0.45, "RPBE": 0.52}, {"member": "Ir(111)", "rev-vdW-DF2": 0.97, "optB88-vdW": 0.97, "RPBE": 1.07}, {"member": "Ir(211)", "rev-vdW-DF2": 0.29, "r²SCAN+rVV10": 0.1, "optB88-vdW": 0.35, "RPBE": 0.4}, {"member": "IrAl(110)", "rev-vdW-DF2": 1.19, "r²SCAN+rVV10": 1.2, "optB88-vdW": 1.12, "RPBE": 1.45}, {"member": "IrSi(011)", "rev-vdW-DF2": 0.51, "r²SCAN+rVV10": 0.23, "optB88-vdW": 0.6, "RPBE": 0.5}, {"member": "MnP-type RhSi(011)", "rev-vdW-DF2": 0.18, "r²SCAN+rVV10": 0.05, "optB88-vdW": 0.13, "RPBE": 0.01}, {"member": "Mo(110)", "rev-vdW-DF2": -0.07, "r²SCAN+rVV10": -0.16, "optB88-vdW": 0.02, "RPBE": 0.25}, {"member": "Mo(111)", "rev-vdW-DF2": 0.07, "r²SCAN+rVV10": -0.03, "optB88-vdW": 0.06, "RPBE": 0.06}, {"member": "Mo(321)", "rev-vdW-DF2": -0.24, "r²SCAN+rVV10": -0.35, "optB88-vdW": -0.27, "RPBE": -0.34}, {"member": "Mo₃Si(110)", "rev-vdW-DF2": 0.78, "r²SCAN+rVV10": 0.78, "optB88-vdW": 0.77, "RPBE": 0.78}, {"member": "Mo₅Si₃(110)", "rev-vdW-DF2": 0.86, "r²SCAN+rVV10": 0.83, "optB88-vdW": 0.86, "RPBE": 0.99}, {"member": "NbSi₂(10-12)", "rev-vdW-DF2": 0.34, "r²SCAN+rVV10": 0.33, "optB88-vdW": 0.35, "RPBE": 0.46}, {"member": "Ni(111)", "rev-vdW-DF2": 1.0, "r²SCAN+rVV10": 0.86, "optB88-vdW": 1.08, "RPBE": 1.31}, {"member": "NiAl(100)", "rev-vdW-DF2": -0.61, "r²SCAN+rVV10": -0.79, "optB88-vdW": -0.65, "RPBE": -0.47}, {"member": "NiAl(110)", "rev-vdW-DF2": 0.69, "r²SCAN+rVV10": 0.48, "optB88-vdW": 0.73, "RPBE": 0.91}, {"member": "NiSi(010)", "rev-vdW-DF2": 0.11, "r²SCAN+rVV10": -0.06, "optB88-vdW": 0.12, "RPBE": 0.22}, {"member": "NiSi(111)", "note": "C* moves distant atoms of the slab by up to 0.46 Å, so its energy may include a change of the face itself.", "rev-vdW-DF2": -0.04, "r²SCAN+rVV10": -0.3, "optB88-vdW": -0.06, "RPBE": -0.07}, {"member": "NiSi₂(111)", "rev-vdW-DF2": 0.42, "r²SCAN+rVV10": 0.47, "optB88-vdW": 0.33, "RPBE": 0.33}, {"member": "Ni₂Al₃(10-11)", "rev-vdW-DF2": -0.04, "r²SCAN+rVV10": -0.14, "optB88-vdW": -0.12, "RPBE": -0.04}, {"member": "Pt(111)", "rev-vdW-DF2": 0.89, "r²SCAN+rVV10": 0.73, "optB88-vdW": 0.91, "RPBE": 1.04}, {"member": "PtSi(011)", "note": "CH3C* moves an atom of the slab by 0.78 Å, so it doesn't simply lie on the face as that was cut.", "rev-vdW-DF2": 0.38, "r²SCAN+rVV10": 0.23, "optB88-vdW": 0.43, "RPBE": 0.25}, {"member": "Rh(100)", "rev-vdW-DF2": 0.13, "r²SCAN+rVV10": -0.01, "optB88-vdW": 0.21, "RPBE": 0.3}, {"member": "Rh(111)", "rev-vdW-DF2": 0.89, "r²SCAN+rVV10": 0.7, "optB88-vdW": 1.0, "RPBE": 1.18}, {"member": "Rh(211)", "rev-vdW-DF2": 0.04, "r²SCAN+rVV10": -0.13, "optB88-vdW": 0.17, "RPBE": 0.25}, {"member": "RhAl(110)", "rev-vdW-DF2": 1.19, "r²SCAN+rVV10": 1.08, "optB88-vdW": 1.15, "RPBE": 1.54}, {"member": "Ru(0001)", "rev-vdW-DF2": 0.28, "r²SCAN+rVV10": 0.13, "optB88-vdW": 0.4, "RPBE": 0.54}, {"member": "Ru(10-11)", "rev-vdW-DF2": -0.12, "r²SCAN+rVV10": -0.29, "optB88-vdW": 0.03, "RPBE": 0.11}, {"member": "Ru(10-15)", "rev-vdW-DF2": -0.09, "r²SCAN+rVV10": -0.18, "optB88-vdW": -0.04, "RPBE": -0.13}, {"member": "RuAl(100)", "rev-vdW-DF2": -0.09, "r²SCAN+rVV10": 0.0, "optB88-vdW": -0.18, "RPBE": -0.3}, {"member": "RuAl(110)", "rev-vdW-DF2": 0.54, "r²SCAN+rVV10": 0.44, "optB88-vdW": 0.61, "RPBE": 0.73}, {"member": "ScSi(010)", "rev-vdW-DF2": 0.41, "r²SCAN+rVV10": 0.38, "optB88-vdW": 0.36, "RPBE": 0.45}, {"member": "TaSi₂(10-12)", "note": "C* moves an atom of the slab by 0.83 Å, so it doesn't simply lie on the face as that was cut.", "rev-vdW-DF2": 0.57, "r²SCAN+rVV10": 0.52, "optB88-vdW": 0.56, "RPBE": 0.69}, {"member": "TiN(100)", "r²SCAN+rVV10": 0.7, "optB88-vdW": 0.76, "RPBE": 0.81}, {"member": "TiSi(210)", "note": "C* moves an atom of the slab by 1.02 Å, so it doesn't simply lie on the face as that was cut.", "rev-vdW-DF2": 0.9, "r²SCAN+rVV10": 1.03, "optB88-vdW": 0.86, "RPBE": 1.1}, {"member": "Ti₅Si₃(0001)", "note": "CH3C* has no spin in r²SCAN+rVV10, which would make the slab a stronger magnet. Its energy includes rev-vdW-DF2's change with spin less the clean slab's, of -0.02 eV. CH3C* had the program's warning on its electronic state: unconfirmed state. CH3* has no spin in r²SCAN+rVV10, which would make the slab a stronger magnet. Its energy includes rev-vdW-DF2's change with spin less the clean slab's, of -0.03 eV. CH3* had the program's warning on its electronic state: unconfirmed state. C* has no spin in r²SCAN+rVV10, which would make the slab a stronger magnet. Its energy includes rev-vdW-DF2's change with spin less the clean slab's, of 0.00 eV. C* had the program's warning on its electronic state: unconfirmed state. C* has an atom of C sunk below the slab's outer ones, and lies 2.29 eV in rev-vdW-DF2 under its lowest pose without that. Sites under a face weren't sought, so another face's or fragment's may have been missed.", "rev-vdW-DF2": -2.87, "r²SCAN+rVV10": -2.98, "optB88-vdW": -2.82, "RPBE": -2.43}, {"member": "W(110)", "rev-vdW-DF2": 0.04, "r²SCAN+rVV10": -0.14, "optB88-vdW": 0.16, "RPBE": 0.34}, {"member": "ZrSi₂(021)", "rev-vdW-DF2": -0.48, "r²SCAN+rVV10": -0.61, "optB88-vdW": -0.51, "RPBE": -0.34}, {"member": "hexagonal MoSi₂(10-11)", "rev-vdW-DF2": -0.08, "r²SCAN+rVV10": -0.19, "optB88-vdW": -0.08, "RPBE": -0.09}, {"member": "tetragonal MoSi₂(110)", "rev-vdW-DF2": 0.87, "r²SCAN+rVV10": 0.83, "optB88-vdW": 0.86, "RPBE": 1.07}, {"member": "tetragonal MoSi₂(112)", "note": "C* moves distant atoms of the slab by up to 0.43 Å, so its energy may include a change of the face itself.", "rev-vdW-DF2": 0.51, "r²SCAN+rVV10": 0.5, "optB88-vdW": 0.46, "RPBE": 0.44}, {"member": "tetragonal WSi₂(112)", "note": "C* moves distant atoms of the slab by up to 0.41 Å, so its energy may include a change of the face itself.", "rev-vdW-DF2": 0.36, "r²SCAN+rVV10": 0.34, "optB88-vdW": 0.31, "RPBE": 0.28}, {"member": "β-Mo₂N(001)", "rev-vdW-DF2": -0.18, "r²SCAN+rVV10": -0.21, "optB88-vdW": -0.18, "RPBE": -0.09}, {"member": "γ-TiAl(110)", "rev-vdW-DF2": 0.38, "r²SCAN+rVV10": 0.38, "optB88-vdW": 0.27, "RPBE": 0.26}, {"member": "δ-Ni₂Si(100)", "rev-vdW-DF2": 0.74, "r²SCAN+rVV10": 0.7, "optB88-vdW": 0.75, "RPBE": 0.73}, {"member": "ε-TaN(10-11)", "rev-vdW-DF2": 0.65, "r²SCAN+rVV10": 0.59, "optB88-vdW": 0.56, "RPBE": 0.63}, {"member": "η₂-CuAl(001)", "rev-vdW-DF2": 0.24, "r²SCAN+rVV10": 0.41, "optB88-vdW": 0.13, "RPBE": 0.22}, {"member": "θ-CuAl₂(001)", "rev-vdW-DF2": 0.62, "r²SCAN+rVV10": 0.74, "optB88-vdW": 0.55, "RPBE": 0.55}, {"member": "θ-CuAl₂(101)", "note": "C* moves an atom of the slab by 0.9 Å, so it doesn't simply lie on the face as that was cut.", "rev-vdW-DF2": 0.03, "r²SCAN+rVV10": -0.02, "optB88-vdW": -0.04, "RPBE": 0.09}]}, {"quantity": "the barrier, as the rise from the reactants to the highest of them, the top and the products, in eV", "methods_and_checks": ["Plane-wave PAW DFT. rev-vdW-DF2 made the structures and vibrations, from starts that learned potentials proposed, and r²SCAN+rVV10, optB88-vdW and RPBE are single points on those structures. optB88-vdW is close kin to rev-vdW-DF2, so their agreement shows little, and RPBE has no dispersion, so it binds large fragments too weakly. A star marks what is adsorbed. Each fragment is alone in its cell on a clean face, where a film that grows is crowded and rough. Energies are electronic, with no zero-point energy unless they say so. Against 15 barriers of small molecules on Ru, Rh, Ir and NiAl, derived from measurements (three are those of functionals that match molecular beams, one of them RPBE), the mean absolute error was 0.41 eV (46% of the mean size) in rev-vdW-DF2, 0.50 (55%) in r²SCAN+rVV10, 0.35 (39%) in optB88-vdW and 0.16 (18%) in RPBE. On average rev-vdW-DF2 put the 7 from the gas 0.56 eV (77%) too low, the 5 splittings on the surface 0.29 eV (31%) too low and the 3 recombinations 0.28 eV (22%) too high. In rev-vdW-DF2, 29 differences between them of over 0.2 eV (0.87 on average) were 58% off, and 86% had the right sign. So rev-vdW-DF2 missed our pass mark (0.2 eV and 25%, with differences under 50% off and 85% right in sign). RPBE met it. Trends between faces are barely tested. No measured case had a halogen, a precursor or a large ligand, or was on Mo or a silicide."], "members": [{"member": "Al₃Sc(111)", "note": "C* has an atom of C sunk below the slab's outer ones, and lies 0.60 eV in rev-vdW-DF2 under its lowest pose without that. Sites under a face weren't sought, so another face's or fragment's may have been missed.", "rev-vdW-DF2": 1.72, "r²SCAN+rVV10": 1.7, "optB88-vdW": 1.68, "RPBE": 1.82}, {"member": "Al₃Ta(110)", "note": "The minimum just after the top lies 0.27 eV below the products apart, so the way back from there is that much higher.", "rev-vdW-DF2": 1.97, "r²SCAN+rVV10": 2.05, "optB88-vdW": 1.97, "RPBE": 2.03}, {"member": "Al₃Ti(110)", "note": "The minimum just after the top lies 0.22 eV below the products apart, so the way back from there is that much higher.", "rev-vdW-DF2": 1.78, "r²SCAN+rVV10": 1.83, "optB88-vdW": 1.78, "RPBE": 1.83}, {"member": "C49-TiSi₂(021)", "rev-vdW-DF2": 1.42, "r²SCAN+rVV10": 1.51, "optB88-vdW": 1.4, "RPBE": 1.45}, {"member": "C54-TiSi₂(111)", "note": "C* moves an atom of the slab by 1.31 Å, so it doesn't simply lie on the face as that was cut.", "rev-vdW-DF2": 1.25, "r²SCAN+rVV10": 1.33, "optB88-vdW": 1.22, "RPBE": 1.24}, {"member": "C54-TiSi₂(131)", "note": "C* moves an atom of the slab by 0.88 Å, so it doesn't simply lie on the face as that was cut. The top moves an atom of the slab by 0.9 Å, so it doesn't simply lie on the face as that was cut.", "rev-vdW-DF2": 1.44, "r²SCAN+rVV10": 1.44, "optB88-vdW": 1.35, "RPBE": 1.52}, {"member": "Co(0001)", "rev-vdW-DF2": 1.74, "r²SCAN+rVV10": 1.93, "optB88-vdW": 1.76, "RPBE": 1.95}, {"member": "CoAl(110)", "rev-vdW-DF2": 1.62, "r²SCAN+rVV10": 1.61, "optB88-vdW": 1.63, "RPBE": 1.86}, {"member": "CoSi(100)", "note": "C* moves an atom of the slab by 0.83 Å, so it doesn't simply lie on the face as that was cut.", "rev-vdW-DF2": 2.12, "r²SCAN+rVV10": 2.22, "optB88-vdW": 2.12, "RPBE": 2.17}, {"member": "CoSi₂(110)", "rev-vdW-DF2": 2.01, "r²SCAN+rVV10": 2.11, "optB88-vdW": 1.98, "RPBE": 2.08}, {"member": "CoSi₂(111)", "note": "C* moves an atom of the slab by 1.04 Å, so it doesn't simply lie on the face as that was cut. The top moves an atom of the slab by 1.24 Å, so it doesn't simply lie on the face as that was cut.", "rev-vdW-DF2": 1.99, "r²SCAN+rVV10": 2.05, "optB88-vdW": 2.04, "RPBE": 2.27}, {"member": "CsCl-type RuSi(110)", "rev-vdW-DF2": 1.75, "r²SCAN+rVV10": 1.81, "optB88-vdW": 1.76, "RPBE": 1.86}, {"member": "Cu(111)", "rev-vdW-DF2": 2.37, "r²SCAN+rVV10": 2.31, "optB88-vdW": 2.38, "RPBE": 2.53}, {"member": "D0₂₃-ZrAl₃(110)", "rev-vdW-DF2": 1.36, "r²SCAN+rVV10": 1.42, "optB88-vdW": 1.33, "RPBE": 1.43}, {"member": "HfN(100)", "rev-vdW-DF2": 1.37, "r²SCAN+rVV10": 1.38, "optB88-vdW": 1.33, "RPBE": 1.4}, {"member": "HfSi(210)", "note": "C* moves an atom of the slab by 0.99 Å, so it doesn't simply lie on the face as that was cut.", "rev-vdW-DF2": 2.0, "r²SCAN+rVV10": 2.12, "optB88-vdW": 1.93, "RPBE": 2.01}, {"member": "Ir(100)", "rev-vdW-DF2": 1.44, "r²SCAN+rVV10": 1.47, "optB88-vdW": 1.47, "RPBE": 1.51}, {"member": "Ir(111)", "rev-vdW-DF2": 1.8, "r²SCAN+rVV10": 1.77, "optB88-vdW": 1.84, "RPBE": 1.92}, {"member": "Ir(211)", "rev-vdW-DF2": 1.53, "r²SCAN+rVV10": 1.51, "optB88-vdW": 1.56, "RPBE": 1.59}, {"member": "IrAl(110)", "rev-vdW-DF2": 2.05, "r²SCAN+rVV10": 2.19, "optB88-vdW": 1.97, "RPBE": 2.11}, {"member": "IrSi(011)", "rev-vdW-DF2": 2.13, "r²SCAN+rVV10": 2.08, "optB88-vdW": 2.24, "RPBE": 2.15}, {"member": "MnP-type RhSi(011)", "rev-vdW-DF2": 1.82, "r²SCAN+rVV10": 1.85, "optB88-vdW": 1.84, "RPBE": 1.7}, {"member": "Mo(110)", "rev-vdW-DF2": 1.43, "r²SCAN+rVV10": 1.5, "optB88-vdW": 1.51, "RPBE": 1.69}, {"member": "Mo(111)", "rev-vdW-DF2": 1.05, "r²SCAN+rVV10": 1.1, "optB88-vdW": 1.04, "RPBE": 0.97}, {"member": "Mo(321)", "rev-vdW-DF2": 1.11, "r²SCAN+rVV10": 1.18, "optB88-vdW": 1.09, "RPBE": 1.03}, {"member": "Mo₃Si(110)", "rev-vdW-DF2": 1.77, "r²SCAN+rVV10": 1.89, "optB88-vdW": 1.79, "RPBE": 1.93}, {"member": "Mo₅Si₃(110)", "rev-vdW-DF2": 2.29, "r²SCAN+rVV10": 2.36, "optB88-vdW": 2.33, "RPBE": 2.6}, {"member": "NbSi₂(10-12)", "note": "The top moves an atom of the slab by 0.82 Å, so it doesn't simply lie on the face as that was cut.", "rev-vdW-DF2": 2.15, "r²SCAN+rVV10": 2.29, "optB88-vdW": 2.14, "RPBE": 2.19}, {"member": "Ni(111)", "rev-vdW-DF2": 1.95, "r²SCAN+rVV10": 1.93, "optB88-vdW": 1.96, "RPBE": 2.12}, {"member": "NiAl(100)", "rev-vdW-DF2": 1.43, "r²SCAN+rVV10": 1.39, "optB88-vdW": 1.47, "RPBE": 1.63}, {"member": "NiAl(110)", "rev-vdW-DF2": 1.44, "r²SCAN+rVV10": 1.4, "optB88-vdW": 1.45, "RPBE": 1.55}, {"member": "NiSi(010)", "rev-vdW-DF2": 1.34, "r²SCAN+rVV10": 1.37, "optB88-vdW": 1.36, "RPBE": 1.44}, {"member": "NiSi(111)", "note": "C* moves distant atoms of the slab by up to 0.46 Å, so its energy may include a change of the face itself.", "rev-vdW-DF2": 2.17, "r²SCAN+rVV10": 2.26, "optB88-vdW": 2.17, "RPBE": 2.19}, {"member": "NiSi₂(111)", "note": "The top has a second imaginary mode, of 87i cm⁻¹, so a lower structure may lie near.", "rev-vdW-DF2": 2.21, "r²SCAN+rVV10": 2.36, "optB88-vdW": 2.21, "RPBE": 2.18}, {"member": "Ni₂Al₃(10-11)", "rev-vdW-DF2": 1.71, "r²SCAN+rVV10": 1.78, "optB88-vdW": 1.67, "RPBE": 1.77}, {"member": "Pt(111)", "rev-vdW-DF2": 1.8, "r²SCAN+rVV10": 1.71, "optB88-vdW": 1.88, "RPBE": 2.0}, {"member": "PtSi(011)", "note": "CH3C* moves an atom of the slab by 0.78 Å, so it doesn't simply lie on the face as that was cut.", "rev-vdW-DF2": 2.71, "r²SCAN+rVV10": 2.82, "optB88-vdW": 2.81, "RPBE": 2.64}, {"member": "Rh(100)", "rev-vdW-DF2": 1.16, "r²SCAN+rVV10": 1.15, "optB88-vdW": 1.19, "RPBE": 1.23}, {"member": "Rh(111)", "rev-vdW-DF2": 1.69, "r²SCAN+rVV10": 1.66, "optB88-vdW": 1.72, "RPBE": 1.8}, {"member": "Rh(211)", "rev-vdW-DF2": 1.26, "r²SCAN+rVV10": 1.22, "optB88-vdW": 1.36, "RPBE": 1.48}, {"member": "RhAl(110)", "rev-vdW-DF2": 1.98, "r²SCAN+rVV10": 2.0, "optB88-vdW": 1.92, "RPBE": 2.25}, {"member": "Ru(0001)", "note": "The top has a second imaginary mode, of 86i cm⁻¹, so a lower structure may lie near.", "rev-vdW-DF2": 1.45, "r²SCAN+rVV10": 1.44, "optB88-vdW": 1.48, "RPBE": 1.55}, {"member": "Ru(10-11)", "rev-vdW-DF2": 1.3, "r²SCAN+rVV10": 1.32, "optB88-vdW": 1.34, "RPBE": 1.35}, {"member": "Ru(10-15)", "rev-vdW-DF2": 1.09, "r²SCAN+rVV10": 1.12, "optB88-vdW": 1.13, "RPBE": 1.09}, {"member": "RuAl(100)", "rev-vdW-DF2": 1.25, "r²SCAN+rVV10": 1.3, "optB88-vdW": 1.25, "RPBE": 1.18}, {"member": "RuAl(110)", "rev-vdW-DF2": 1.67, "r²SCAN+rVV10": 1.73, "optB88-vdW": 1.67, "RPBE": 1.75}, {"member": "ScSi(010)", "rev-vdW-DF2": 1.5, "r²SCAN+rVV10": 1.52, "optB88-vdW": 1.43, "RPBE": 1.46}, {"member": "TaSi₂(10-12)", "note": "C* moves an atom of the slab by 0.83 Å, so it doesn't simply lie on the face as that was cut. The top moves an atom of the slab by 0.83 Å, so it doesn't simply lie on the face as that was cut.", "rev-vdW-DF2": 2.03, "r²SCAN+rVV10": 2.15, "optB88-vdW": 2.01, "RPBE": 2.06}, {"member": "TiN(100)", "rev-vdW-DF2": 1.63, "r²SCAN+rVV10": 1.65, "optB88-vdW": 1.58, "RPBE": 1.69}, {"member": "TiSi(210)", "note": "C* moves an atom of the slab by 1.02 Å, so it doesn't simply lie on the face as that was cut.", "rev-vdW-DF2": 2.1, "r²SCAN+rVV10": 2.23, "optB88-vdW": 2.02, "RPBE": 2.08}, {"member": "Ti₅Si₃(0001)", "note": "On the lowest proposed path DFT found no saddle, and its start relaxed straight to the products. CH3C* has no spin in r²SCAN+rVV10, which would make the slab a stronger magnet. Its energy includes rev-vdW-DF2's change with spin less the clean slab's, of -0.02 eV. CH3C* had the program's warning on its electronic state: unconfirmed state. CH3* has no spin in r²SCAN+rVV10, which would make the slab a stronger magnet. Its energy includes rev-vdW-DF2's change with spin less the clean slab's, of -0.03 eV. CH3* had the program's warning on its electronic state: unconfirmed state. C* has no spin in r²SCAN+rVV10, which would make the slab a stronger magnet. Its energy includes rev-vdW-DF2's change with spin less the clean slab's, of 0.00 eV. C* had the program's warning on its electronic state: unconfirmed state. C* has an atom of C sunk below the slab's outer ones, and lies 2.29 eV in rev-vdW-DF2 under its lowest pose without that. Sites under a face weren't sought, so another face's or fragment's may have been missed. The top has no spin in r²SCAN+rVV10, which would make the slab a stronger magnet. Its energy includes rev-vdW-DF2's change with spin less the clean slab's, of -0.02 eV. The top had the program's warning on its electronic state: unconfirmed state. ", "r²SCAN+rVV10": 0.97, "optB88-vdW": 0.98, "RPBE": 1.53}, {"member": "W(110)", "rev-vdW-DF2": 1.72, "r²SCAN+rVV10": 1.8, "optB88-vdW": 1.75, "RPBE": 1.89}, {"member": "ZrSi₂(021)", "rev-vdW-DF2": 1.54, "r²SCAN+rVV10": 1.61, "optB88-vdW": 1.51, "RPBE": 1.54}, {"member": "hexagonal MoSi₂(10-11)", "rev-vdW-DF2": 1.96, "r²SCAN+rVV10": 2.0, "optB88-vdW": 2.02, "RPBE": 1.99}, {"member": "tetragonal MoSi₂(110)", "rev-vdW-DF2": 1.83, "r²SCAN+rVV10": 1.91, "optB88-vdW": 1.84, "RPBE": 2.03}, {"member": "tetragonal MoSi₂(112)", "note": "C* moves distant atoms of the slab by up to 0.43 Å, so its energy may include a change of the face itself.", "rev-vdW-DF2": 2.4, "r²SCAN+rVV10": 2.56, "optB88-vdW": 2.39, "RPBE": 2.37}, {"member": "tetragonal WSi₂(112)", "note": "C* moves distant atoms of the slab by up to 0.41 Å, so its energy may include a change of the face itself.", "rev-vdW-DF2": 2.31, "r²SCAN+rVV10": 2.45, "optB88-vdW": 2.3, "RPBE": 2.28}, {"member": "β-Mo₂N(001)", "rev-vdW-DF2": 0.78, "r²SCAN+rVV10": 0.83, "optB88-vdW": 0.79, "RPBE": 0.77}, {"member": "γ-TiAl(110)", "note": "The minimum just after the top lies 0.21 eV below the products apart, so the way back from there is that much higher.", "rev-vdW-DF2": 1.35, "r²SCAN+rVV10": 1.42, "optB88-vdW": 1.3, "RPBE": 1.33}, {"member": "δ-Ni₂Si(100)", "rev-vdW-DF2": 1.29, "r²SCAN+rVV10": 1.37, "optB88-vdW": 1.27, "RPBE": 1.21}, {"member": "ε-TaN(10-11)", "rev-vdW-DF2": 1.75, "r²SCAN+rVV10": 1.84, "optB88-vdW": 1.74, "RPBE": 1.83}, {"member": "η₂-CuAl(001)", "rev-vdW-DF2": 1.82, "r²SCAN+rVV10": 2.02, "optB88-vdW": 1.79, "RPBE": 1.88}, {"member": "θ-CuAl₂(001)", "rev-vdW-DF2": 2.0, "r²SCAN+rVV10": 2.06, "optB88-vdW": 1.96, "RPBE": 2.11}, {"member": "θ-CuAl₂(101)", "note": "C* moves an atom of the slab by 0.9 Å, so it doesn't simply lie on the face as that was cut. The minimum just after the top lies 0.24 eV below the products apart, so the way back from there is that much higher.", "rev-vdW-DF2": 1.52, "r²SCAN+rVV10": 1.61, "optB88-vdW": 1.44, "RPBE": 1.74}]}]}